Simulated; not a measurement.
{"formula": "SnGeS2", "space_group": "P2_1/m", "property": "spin–orbit splittings at the band edges", "method": {"name": "r²SCAN with spin–orbit coupling", "program": "dft", "known_error": "In our tests on 11 semiconductors with no atom heavier than tellurium, r²SCAN's split-off energies were typically 5% under the measured ones (in Carrier and Wei, arXiv:cond-mat/0403409), while its gaps are usually too narrow, and its spin splittings have had only one test against measurement (Sakano et al., arXiv:1205.3005)."}, "notes": ["The bands, and so the gap, were made self-consistent with spin–orbit coupling, with no atom moved.", "The crystal has an inversion, which with time reversal keeps every level twofold, so no band's spins are split.", "Coordinates of k are in the reciprocal axes of the conventional cell."], "caution": "The crystal's structure or ground state is in some doubt; see the notes after the results.", "values": {"r²SCAN_gap_without_the_coupling_eV": 0.97, "r²SCAN_gap_with_the_coupling_eV": 0.95, "valence_top_at": "zone-boundary point k = (0.5, 0, −0.5)", "conduction_bottom_at": "near k = (0, 0.35, 0)", "valence_spin_splitting_meV": 0, "valence_spin_splitting_coefficient_α_eV_Å": 0, "conduction_spin_splitting_meV": 0, "conduction_spin_splitting_coefficient_α_eV_Å": 0}, "structure": {"cell": {"a": 4.435, "b": 3.782, "c": 10.923, "beta": 90.21}, "sites": [["Sn", "2e", 0.1211, 0.25, 0.1258], ["Ge", "2e", 0.3606, 0.25, 0.6179], ["S", "2e", -0.0091, 0.25, 0.3589], ["S", "2e", 0.4813, 0.25, 0.8371]], "relaxed_in": "r²SCAN+rVV10", "starting_structure": "a calculated one from the Open Quantum Materials Database"}, "ground_state": {"method": "r²SCAN+rVV10", "program": "dft", "energy_above_hull_meV_per_atom": 30, "magnetic_order": "none"}, "notes_on_the_results": {"notes": ["Without the coupling, neither edge is a threefold level that lies clear of the other bands, so no split-off energy is given.", "The remaining notes are on the crystal's structure and ground state.", "Another structure of this formula, one from OQMD in space group Pmc2_1, lies 10 meV per atom below the crystal.", "At its size, the gap in r²SCAN+rVV10 is typically 20 to 40% too narrow, by our tests, and can be under half the real one."]}, "run_times": {"this_property": ["r²SCAN single point, 2 runs (8 atoms): 7 s (50 k-points) and 13 s (200 k-points) on 4 vCPUs (AMD EPYC).", "r²SCAN single point with band energies, 4 runs (8 atoms, 50 k-points): from 7 s (bands at 9 k-points) to 17 s (bands at 112 k-points) on 4 vCPUs (AMD EPYC), summing to 45 s.", "r²SCAN+SOC single point with band energies (8 atoms, 50 k-points, with a search for the band edges over many further k-points): 11 s on 16 vCPUs (AMD EPYC).", "Together these used 7.3 vCPU-minutes."]}}